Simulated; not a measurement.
{"formula": "Y2Co12As7", "space_group": "P-6", "property": "relaxed structure and formation energy", "method": {"name": "r²SCAN", "program": "dft", "known_error": "On magnetic metals in our tests, it missed measured formation enthalpies by 0.08 eV per atom and volumes by 2% on average. Its competing phases and elements may have used any of our builds. Put on one zero, their energies agreed within 0.13 meV per atom in nine of ten, but about one magnetic run in fifty ended in another state."}, "notes": ["A learned potential took the relaxation's first steps, and DFT finished it. No distortion of lower symmetry was looked for, except any that an order of spins or orbitals brings, so the crystal may be unstable against one.", "The hull is built from a list of measured and predicted phases of these elements, in the same method. Most of those were relaxed by a learned potential and then loosely by DFT, which in a few left the potential's cell as it was.", "In our tests the cohesive energies of 22 transition metals missed by 0.4 eV per atom on average, and a compound carries its elements' errors in proportion.", "The states at the Fermi level are averaged over about 0.1 eV.", "A label such as Y1 counts that element's sites, in the structure's order.", "The formation energy is relative to hcp Y (ferromagnetic in r²SCAN, unlike the real metal; the moments lower that metal by about 40 meV per Y atom), ferromagnetic fcc Co (lower in r²SCAN than its usual form) and black As (not its usual form).", "Our list of phases has no other structure of this formula, so none was compared.", "The relaxed crystal is itself among the listed phases, one from the Materials Project.", "r²SCAN puts the magnetic metals Cr, Fe and Co too low in energy beside many of their compounds, so one that has been made can seem unstable, most of all where that element is among its competing phases. In our tests, the formation energies of CoSb, Co₂P, Zr₂Co, HfCo₂, FeGe, FeSi and Cr₃Si lay about 0.1 to 0.2 eV per atom above measured ones, but those of Pt's alloys with Cr or Fe (CrPt₃, FePt, FePt₃ and Fe₃Pt) lay about as far below.", "r²SCAN can give a metal moments that are too large, or that the real one lacks, and can choose the wrong order."], "values": {"formation_energy_eV_per_atom": -0.382, "energy_above_hull_meV_per_atom": 62, "cohesive_energy_eV_per_atom": 4.43, "band_gap_eV": 0.0, "states_at_fermi_level_per_eV_per_atom": 0.41, "unenhanced_sommerfeld_coefficient_mJ_per_K2_per_mol_of_atoms": 0.97, "density_g_per_cm3": 8.37, "volume_Å3_per_atom": 13.31, "magnetic_order": "ferromagnetic", "kind_of_order_is_decided_in_this_method": true, "net_moment_μB_per_formula_unit": 9.65, "dimensions_of_bonding": 3, "is_polar": false, "nearest_neighbours_Å": {"Co–As": 2.23, "Y–As": 2.92}, "neighbours": {"Y1": "6 As at 2.93 Å and 12 Co (6 at 3.09, 3 at 3.11 and 3 at 3.26 Å) [YAs₆ trigonal prism; 3 more As at 3.81 Å]", "Y2": "6 As at 2.92 Å and 9 Co (6 at 3.06 and 3 at 3.17 Å) [YAs₆ trigonal prism; 3 more As at 3.84 Å]", "Co1 and Co3": "4 As at 2.30 to 2.38 Å, 5 Co at 2.48 to 2.91 Å and 3 Y at 3.06 to 3.26 Å [CoAs₄ tetrahedron, angles 106 to 112°]", "Co2": "4 As (1 at 2.23, 1 at 2.29 and 2 at 2.36 Å), 7 Co at 2.48 to 2.77 Å and 1 Y at 3.11 Å [CoAs₄ tetrahedron, angles 98 to 114°]", "Co4": "5 As (1 at 2.41, 2 at 2.52 and 2 at 2.67 Å) and 9 Co at 2.67 to 2.91 Å", "As1": "9 Co (3 at 2.23 and 6 at 2.52 Å)", "As2": "7 Co (5 at 2.29 to 2.33 and 2 at 2.67 Å) and 2 Y at 2.92 Å", "As3": "7 Co at 2.33 to 2.41 Å and 2 Y at 2.93 Å"}, "shortest_distances_of_other_pairs_Å": {"Y–Y": 3.79}, "lowest_mixture_of_other_formulas": [{"formula": "Co", "share_of_atoms": 0.452}, {"formula": "CoAs2", "space_group": "P2_1/c", "share_of_atoms": 0.357, "formation_energy_eV_per_atom": -0.277, "structure_is_from": "the Materials Project"}, {"formula": "YAs", "space_group": "Fm-3m", "share_of_atoms": 0.191, "formation_energy_eV_per_atom": -1.816, "structure_is_from": "the Materials Project"}], "energy_above_that_mixture_meV_per_atom": 62}, "measured": ["Measured on Y2Co12As7 (P63/m): saturation moment per atom 0.18 μB (powder, 1.8 K, SQUID magnetometry at 7 T)."], "structure": {"cell": {"a": 9.232, "c": 3.787}, "sites": [["Y", "1a", 0, 0, 0], ["Y", "1d", "1/3", "2/3", 0.5], ["Co", "3j", 0.0931, 0.3904, 0], ["Co", "3j", 0.3885, 0.2088, 0], ["Co", "3k", 0.0479, 0.7621, 0.5], ["Co", "3k", 0.5536, 0.1254, 0.5], ["As", "1e", "2/3", "1/3", 0], ["As", "3j", 0.0777, 0.632, 0], ["As", "3k", 0.2602, 0.0408, 0.5]], "relaxed_in": "r²SCAN", "before_relaxation": {"source": "a calculated one from the Materials Project", "space_group": "P-6", "cell": {"a": 9.361, "c": 3.738}, "sites": [["Y", "1a", 0, 0, 0], ["Y", "1d", "1/3", "2/3", 0.5], ["Co", "3j", 0.0969, 0.3907, 0], ["Co", "3j", 0.3895, 0.214, 0], ["Co", "3k", 0.0504, 0.7665, 0.5], ["Co", "3k", 0.541, 0.1091, 0.5], ["As", "1e", "2/3", "1/3", 0], ["As", "3j", 0.0766, 0.6278, 0], ["As", "3k", 0.263, 0.044, 0.5]]}}, "notes_on_the_results": {"notes": ["Through its 6 As, each Y shares faces with 2 Y, edges with 12 Co, and corners with 18 Co. Through their 4 As, Co1 and Co3 each share edges with 3 Y and 5 Co, and corners with 2 Y and 14 Co (Co–As–Co 106 to 146°). Through its 4 As, Co2 shares edges with 1 Y and 7 Co, and corners with 4 Y and 12 Co (Co–As–Co 107 to 146°). Through its 5 As, Co4 shares edges with 1 Y and 11 Co, and corners with 4 Y and 12 Co (Co–As–Co 108 to 141°)."]}, "run_times": {"relaxation_and_ground_state": ["The learned potential PET-OMat, first guess at the structure, which DFT may not use (21 atoms): 10 s on 4 vCPUs (AMD EPYC).", "r²SCAN single point (21 atoms, 54 k-points, spin-polarised): 98 s on 4 vCPUs (Intel Xeon).", "r²SCAN single point, 24 runs: from 20 s (21 atoms, 275 k-points, light settings) to 10 min (42 atoms, 198 k-points, spin-polarised, light settings) on 16 vCPUs (Intel Xeon), summing to 75 min.", "r²SCAN relaxation, 3 runs (spin-polarised): from 3.1 min (21 atoms, 160 k-points, 8 steps) to 5.0 min (42 atoms, 84 k-points, 5 steps) on 16 vCPUs (Intel Xeon), summing to 12 min.", "r²SCAN single point, 2 runs (21 atoms, 275 k-points, spin-polarised, light settings): 3.1 to 13 min each on 16 vCPUs (Intel Xeon).", "r²SCAN single point with band energies (21 atoms, 468 k-points, bands at 113 k-points, spin-polarised): 3.0 min on 16 vCPUs (Intel Xeon).", "Together these used 28 vCPU-hours."]}}